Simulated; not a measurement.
{"formula": "IrPtGe4", "space_group": "I4_1/amd", "property": "relaxed structure and formation energy", "method": {"name": "r²SCAN", "program": "dft", "known_error": "On alloys and other crystals with few anions or none in our tests, it missed measured formation enthalpies by 0.05 eV per atom and volumes by 1.5% on average. Its competing phases and elements may have used any of our builds. Put on one zero, their energies agreed within 0.13 meV per atom in nine of ten, but about one magnetic run in fifty ended in another state."}, "notes": ["A learned potential took the relaxation's first steps, and DFT finished it. No distortion of lower symmetry was looked for, except any that an order of spins or orbitals brings, so the crystal may be unstable against one.", "The values with spin–orbit coupling rest on a further run, with no atom moved. All the others leave it out.", "The hull is built from a list of measured and predicted phases of these elements, in the same method. Most of those were relaxed by a learned potential and then loosely by DFT, which in a few left the potential's cell as it was.", "In our tests the cohesive energies of 22 transition metals missed by 0.4 eV per atom on average, and a compound carries its elements' errors in proportion.", "The states at the Fermi level are averaged over about 0.1 eV.", "The formation energy is relative to fcc Ir, fcc Pt and diamond Ge.", "Our list of phases has no other structure of this formula, so none was compared."], "structure": {"origin_choice": 2, "cell": {"a": 5.966, "c": 11.866}, "sites": [["Ir", "4a", 0, 0.75, 0.125], ["Pt", "4b", 0, 0.25, 0.375], ["Ge", "16f", 0.2445, 0, 0]], "relaxed_in": "r²SCAN", "before_relaxation": {"source": "a calculated one from the Alexandria database", "space_group": "I4_1/amd", "origin_choice": 2, "cell": {"a": 6.021, "c": 11.999}, "sites": [["Ir", "4a", 0, 0.75, 0.125], ["Pt", "4b", 0, 0.25, 0.375], ["Ge", "16f", 0.2446, 0, 0]]}}, "values": {"formation_energy_eV_per_atom": -0.275, "energy_above_hull_meV_per_atom": 29, "cohesive_energy_eV_per_atom": 5.0, "band_gap_eV": 0.0, "states_at_fermi_level_per_eV_per_atom": 0.2, "unenhanced_sommerfeld_coefficient_mJ_per_K2_per_mol_of_atoms": 0.48, "density_g_per_cm3": 10.66, "volume_Å3_per_atom": 17.6, "magnetic_order": "none", "formation_energy_with_spin_orbit_eV_per_atom": -0.268, "band_gap_with_spin_orbit_eV": 0.0, "states_at_fermi_level_with_spin_orbit_per_eV_per_atom": 0.21, "dimensions_of_bonding": 3, "is_polar": false, "nearest_neighbours_Å": {"Ir–Ge": 2.56, "Pt–Ge": 2.6}, "neighbours": {"Ir": "8 Ge at 2.56 Å [cube]", "Pt": "8 Ge at 2.60 Å [cube]", "Ge": "2 Ir at 2.56 Å, 2 Pt at 2.60 Å and 6 Ge at 2.92 to 3.05 Å"}, "lowest_mixture_of_other_formulas": [{"formula": "IrPtGe2", "space_group": "Pmc2_1", "share_of_atoms": 0.667, "formation_energy_eV_per_atom": -0.457, "structure_is_from": "OQMD"}, {"formula": "Ge", "share_of_atoms": 0.333}], "energy_above_that_mixture_meV_per_atom": 29}, "notes_on_the_results": {"notes": ["The relaxed crystal is itself among the listed phases, one from Alexandria.", "No lower state came from starting with parallel spins.", "Its electrons could fill whole bands, but these overlap the next by at least 1.79 eV."]}, "run_times": {"relaxation_and_ground_state": ["The learned potential PET-MAD, first guess at the structure, which DFT may not use (12 atoms): 13 s on 4 vCPUs (AMD EPYC).", "r²SCAN single point, 5 runs (12 atoms): from 9 s (147 k-points, light settings) to 21 s (432 k-points) on 4 vCPUs (AMD EPYC), summing to 71 s.", "r²SCAN relaxation (12 atoms, 200 k-points, 6 steps): 7 s on 16 vCPUs (AMD EPYC).", "r²SCAN single point with band energies (12 atoms, 200 k-points, bands at 112 k-points): 14 s on 16 vCPUs (AMD EPYC).", "r²SCAN single point with density of states (12 atoms, 5×5×5 k-mesh, 10×10×10 k-mesh for the density of states): 11 s on 16 vCPUs (AMD EPYC).", "r²SCAN+SOC single point with density of states (12 atoms, 5×5×5 k-mesh, 10×10×10 k-mesh for the density of states): 28 s on 16 vCPUs (AMD EPYC).", "Together these used 22 vCPU-minutes."]}}